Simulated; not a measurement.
{"formula": "Ba6RhP2I3", "space_group": "C2/m", "property": "electric field gradients and quadrupole couplings", "method": {"name": "r²SCAN+rVV10", "program": "dft", "known_error": "In our tests on 74 crystals, 83 quadrupole couplings of various elements lay typically 10% from the measured ones, and within 25% four times in five, though small ones can be far off."}, "notes": ["The gradients are for atoms at rest. Vzz is the tensor's principal value of largest size. A coupling is the size of eQVzz/h, for the isotope's tabulated quadrupole moment Q (Stone, IAEA, INDC(NDS)-0833, 2021). A site's number counts its element's sites in the structure's order.", "Spin–orbit coupling is left out, which can move the gradients at and beside I. In our tests it moved some heavy elements' by next to nothing, and Bi's in Bi₂Se₃ by over half.", "The remaining notes are on the crystal's structure and ground state.", "In our tests on compounds of Rh, Ir, Pd, Pt or Au with oxygen or a halogen, the gap in r²SCAN+rVV10 was typically 30 to 50% narrower than HSE06's, which may itself be too wide."], "values": {"sites": {"Ba1": {"Vzz_1e21_V_per_m2": 7.15, "asymmetry": 0.39, "isotope": "137Ba", "quadrupole_coupling_size_MHz": 40.8, "highest_NQR_line_MHz": 20.9}, "Ba2": {"Vzz_1e21_V_per_m2": 7.14, "asymmetry": 0.38, "isotope": "137Ba", "quadrupole_coupling_size_MHz": 40.7, "highest_NQR_line_MHz": 20.9}, "Rh": {"Vzz_1e21_V_per_m2": -0.66, "asymmetry": 0.01}, "P": {"Vzz_1e21_V_per_m2": 1.51, "asymmetry": 0.01}, "I1": {"Vzz_1e21_V_per_m2": 2.78, "asymmetry": 0.79, "Vzz_axis": "at 45° to its shortest bond (to Ba)", "isotope": "127I", "quadrupole_coupling_size_MHz": 46.2, "highest_NQR_line_MHz": 12.6}, "I2": {"Vzz_1e21_V_per_m2": 2.8, "asymmetry": 0.4, "Vzz_axis": "at 46° to its shortest bond (to Ba)", "isotope": "127I", "quadrupole_coupling_size_MHz": 46.5, "highest_NQR_line_MHz": 13.5}}}, "structure": {"cell": {"a": 8.065, "b": 13.967, "c": 8.69, "beta": 108.03}, "sites": [["Ba", "4i", 0.2588, 0, 0.802], ["Ba", "8j", 0.2282, 0.1624, 0.1973], ["Rh", "2a", 0, 0, 0], ["P", "4g", 0, 0.3335, 0], ["I", "2d", 0, 0.5, 0.5], ["I", "4h", 0, 0.1688, 0.5]], "relaxed_in": "r²SCAN+rVV10", "starting_structure": "a calculated one from the Alexandria database"}, "ground_state": {"method": "r²SCAN+rVV10", "program": "dft", "energy_above_hull_meV_per_atom": 0, "magnetic_order": "none"}, "notes_on_the_results": {"notes": ["By Löwdin's projections, I1's p orbital along the axis of Vzz holds 1.75 electrons, and the two across it 1.79 each on average; I2's p orbital along the axis of Vzz holds 1.75 electrons, and the two across it 1.79 each on average. These counts move charge from anions to cations, so they compare only between sites with like neighbours, and to about 0.03 electron. In our tests an imbalance of under 0.2 electron followed the gradient poorly."]}, "run_times": {"this_property": ["r²SCAN+rVV10 single point with electric field gradients (12 atoms, 100 k-points): 25 s on 16 vCPUs (Intel Xeon).", "r²SCAN+rVV10 single point (12 atoms, 100 k-points): 28 s on 16 vCPUs (Intel Xeon).", "Together these used 14 vCPU-minutes."]}}